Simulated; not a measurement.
{"formula": "Na2SrCoO4", "space_group": "I-4", "property": "band gap", "method": {"name": "HSE06, without phonons or spin–orbit coupling", "program": "dft", "known_error": "In our tests on 44 magnetic insulators of 3d metals, HSE06 missed the measured gap, mostly an edge of absorption, by 0.7 eV on average, and was usually too wide."}, "notes": ["Whether the gap is direct is judged in the zone of the magnetic cell, which is 4 times as large as the crystal's primitive cell and folds its bands.", "Excitations within a partly filled d shell can absorb light far below this gap.", "The remaining notes are on the crystal's structure and ground state.", "r²SCAN+U can choose the wrong magnetic order, or give one to a crystal that really has none."], "values": {"band_gap_eV": 2.69, "gap_type": "indirect, but nearly direct", "least_direct_gap_eV": 2.7, "sizes_of_the_largest_moments_within_atomic_spheres_μB": {"Co": 2.19, "O": 0.14}}, "structure": {"cell": {"a": 5.674, "c": 6.633}, "sites": [["Na", "2a", 0, 0, 0], ["Na", "2c", 0, 0.5, 0.25], ["Sr", "2b", 0, 0, 0.5], ["Co", "2d", 0, 0.5, 0.75], ["O", "8g", 0.2025, 0.2662, 0.795]], "relaxed_in": "r²SCAN+U (U = 2.3 eV on Co)", "starting_structure": "a calculated one from the Alexandria database"}, "ground_state": {"method": "r²SCAN+U", "program": "dft", "energy_above_hull_meV_per_atom": 54, "band_gap_eV": 1.38, "magnetic_order": "antiferromagnetic"}, "run_times": {"this_property": ["HSE06 single point with band energies (32 atoms, 16 k-points, bands at 2 k-points, spin-polarised): 1.9 min on 16 vCPUs (Intel Xeon)."]}}